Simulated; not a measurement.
{"film": "amorphous Ga–Zn oxide (Ga:Zn = 1:2)", "defect": "one H in an oxygen vacancy", "method": "Plane-wave PAW DFT in VASP 6.6.1, with the potentials In_d, Ga_d_GW, Zn, O and H, at 450 eV, in a periodic amorphous cell of about 72 metal atoms, made self-consistent at the one k-point (¼, ¼, ¼). Each run begins with a rough one in PBEsol, which in a charged cell gives a BRMIX warning, as it starts from neutral atoms. Every run is a single point at a structure that r²SCAN relaxed in our DFT code, in a cell that a learned potential had quenched. A defect's structure is a minimum from a search about one site. It needn't be the lowest there, nor its charge the stable one. The cell has one defect for about 100 O, and a uniform background cancels any charge. Its O are matched to the perfect film's by the least movement, which also names any vacant site, and a distance from the defect is from the nearest of that site and its H. r²SCAN and LAK are meta-GGAs, and HSE06 is a screened hybrid. A shift is a core electron's binding energy, as XPS sees it, less its element's mean in the perfect cell. An initial-state shift has no hole, and is that of the depth of r²SCAN's 1s level, for the metals too. A shift with the hole comes from the cost in total energy of taking an electron from one atom's O 1s, In 3d, Ga 2p or Zn 2p shell and out of the cell, while the valence electrons relax, without spin, and the atoms and the other core electrons are held. That cost less the 1s level's depth is set against its mean over eight O, or two atoms of that metal, drawn at random from the perfect cell, and the difference is added to the initial-state shift. A defect's cell is aligned with the perfect one on the levels of the half of the atoms that lie furthest from the defect. The atoms described are any hydroxyl's O, the nearest metal to any H on metal and, where electrons are trapped, the nearby metal or pair of metals whose spheres gain most s electrons in r²SCAN. Beside an H, those must also match the metals that hold the electrons in our DFT code. If that leaves no O or no metal, the most changed one is added, which is that within 4 Å whose 1s level the defect moves most, up or down. In, Ga and Zn count as bonded to O within 2.65, 2.35 and 2.5 Å, and to H within 2.45, 2.2 and 2.25, and H to O within 1.3.", "film's_making": "The film is modelled by 7 cubic, periodic and stoichiometric cells of 156 atoms, with no surface and no hydrogen of their own. A learned potential cooled each from a melt, at 30 K/ps from 1,900 to 700 K, at no pressure. Most compositions were cooled more slowly, but those like this one then tend to crystallise. 1 more of this film's cells was dropped for beginning to crystallise. r²SCAN relaxed the cells to zero pressure, though a cube keeps a shear stress of about 1 GPa, and aged them: it put a vacancy (neutral, and +2) or a proton at each O, or a hydride beside each metal atom, relaxed, undid that and relaxed again, and kept any form that was over 0.04 eV lower with no O–O or metal–metal bond. A wider search can still find lower ones. A sputtered or ALD film isn't made so, and its structure may differ.", "known_errors": "An initial-state shift can have the wrong sign beside a defect: in our first 450 or so defects, r²SCAN's hole added 0.4 to 1.0 eV at a hydroxyl, and took 0.3 to 1.0 eV from a metal with trapped electrons, 0.2 ± 0.1 from a hydride's metal and 0.1 ± 0.2 from an O beside a vacancy. Beside a charged defect that was alone, with no free carriers, the shifts would be roughly 0.2 eV higher for each positive charge and lower for each negative one, which can be 100% of them, and that isn't added. The few drawn atoms leave the zero of the shifts with a hole unsure by about 0.04 eV, or 8% of a shift of 0.5 eV. In five defects' cells, a cutoff of 600 eV or four k-points moved r²SCAN's shifts by at most 0.01 eV, or 2% of their mean size. Between gases, such shifts were within about 5% of those of PySCF with all electrons, though each metal had only two or three gases. No larger cell was tried, and no second code has repeated a film.", "lab_check": "Against hydroxyls' measured O 1s shifts in eight crystalline hydroxides and oxyhydroxides, r²SCAN's were 14% (0.16 eV) off on average, mostly too small, which passes our bar of 25%. LAK's and HSE06's were 12% off. In amorphous InGaZnO₄, ZnGa₂O₄ and ZnAl₂O₄, seven separations of O 1s from a metal's line, less the same in that metal's own oxide, were 92% (0.23 eV) off in r²SCAN, which misses that bar, though the sources themselves scatter by 0.1 to 0.3 eV. The shifts of metal–metal bonds in GaSe and InSe had the right sign and were 33% too small, but are too few for a test. No shift at a vacancy or a hydride was checked.", "series": "XPS shifts: single H atoms in oxygen vacancies in amorphous Ga–Zn oxide (Ga:Zn = 1:2)", "cell": {"name": "cell 5, site 113", "atoms_with_no_defect": "Ga24 Zn48 O84", "side_Å": 12.67, "film's_density_g/cm³": 5.14}, "charge": "+1", "hydrogen_is": "H on metal", "metals_about_the_vacant_site_in_the_perfect_film": "GaZn2", "atoms_within_4_Å_of_the_defect_or_described_below,_by_their_numbers_in_this_cell,_xyz_in_Å": "the vacant site: -0.16 0.01 0.22; H 155: 0.00 0.00 0.00; Ga 22: -0.48 -0.87 -1.22; Zn 44: 1.59 1.03 0.17; Zn 32: -1.05 1.22 1.69; O 80: 0.45 2.27 1.04; O 105: 0.44 -2.28 1.39; O 92: -1.46 0.28 -2.31; O 113: -1.93 -1.95 -0.65; O 128: 2.24 -0.09 1.81; O 107: -2.95 0.78 0.22; O 98: 2.82 0.01 -0.91; O 133: -0.37 0.01 3.18; Ga 14: 1.04 -1.18 2.70; O 153: 0.62 -1.94 -2.20; O 91: 0.84 2.54 -1.74; Zn 56: -1.29 -3.07 0.94; Ga 20: -3.40 -0.78 -0.71; Zn 65: -0.89 2.13 -2.62; Zn 64: 3.22 -1.33 0.52; Zn 49: 2.25 -0.75 -2.64; O 131: -2.46 2.35 2.36; Zn 37: 0.00 3.88 -0.56; O 109: -2.02 3.26 -1.17", "atoms": [{"line": "O 1s of atom 80", "is": "the most changed O within 4 Å", "neighbours_(and_how_many_O_each_metal_has)": "Ga at 1.88 Å (4 O), Zn at 1.90 Å (3 O), Zn at 1.94 Å (4 O), Zn at 2.31 Å (5 O)", "from_the_defect_Å": 2.48, "in_the_perfect_film": "Ga at 1.84 Å (4 O), Zn at 1.93 Å (4 O), Zn at 2.03 Å (4 O), Zn at 2.19 Å (5 O)", "moved_from_there_Å": 0.21, "initial-state_shift_in_r²SCAN_eV": 0.38, "of_which_the_change_from_the_perfect_film_eV": 0.61, "shift_with_the_hole_eV": {"r²SCAN": 0.32, "LAK": 0.29, "HSE06": 0.32}}, {"line": "Ga 2p of atom 22", "is": "the nearest metal to an H on metal", "neighbours": "O at 1.82, 1.86 and 1.90 Å; H at 1.58 Å; nearest metal Ga at 2.96 Å", "from_the_defect_Å": 1.58, "in_the_perfect_film": "O at 1.77, 1.83, 1.86 and 1.91 Å; nearest metal Ga at 2.93 Å", "moved_from_there_Å": 0.13, "initial-state_shift_in_r²SCAN_eV": 0.62, "of_which_the_change_from_the_perfect_film_eV": 0.71, "shift_with_the_hole_eV": {"r²SCAN": 0.42, "LAK": 0.46, "HSE06": 0.44}}], "other_atoms_within_4_Å": {"columns": "the atom (and its neighbours), its distance from the defect in Å, its initial-state shift in r²SCAN, and the change in that from the perfect film, in eV", "rows": ["Zn 44 (3 O and 1 H, was 4 O) 1.90 0.69 1.02", "Zn 32 (4 O) 2.10 0.81 0.83", "O 105 (GaZn2) 2.64 -0.52 0.28", "O 92 (Ga2Zn) 2.75 0.18 0.10", "O 113 (Ga2Zn2) 2.79 0.95 0.14", "O 128 (GaZn3) 2.87 -0.03 0.19", "O 107 (Ga3Zn, was Ga3) 2.90 0.77 0.43", "O 98 (Zn4) 2.96 0.27 0.19", "O 133 (GaZn3) 2.96 0.88 0.45", "Ga 14 (4 O) 2.99 0.09 0.28", "O 153 (GaZn2) 3.00 0.35 0.14", "O 91 (GaZn2) 3.19 0.14 0.32", "Zn 56 (4 O) 3.36 0.10 0.02", "Ga 20 (4 O) 3.47 0.44 0.09", "Zn 65 (4 O) 3.49 -0.10 0.20", "Zn 64 (4 O) 3.52 0.09 0.07", "Zn 49 (4 O) 3.55 -0.32 0.09", "O 131 (Ga2Zn) 3.92 0.07 0.01", "Zn 37 (5 O) 3.92 0.15 0.10", "O 109 (Ga2Zn2) 4.00 0.57 0.18"]}, "initial-state_shifts_in_r²SCAN_of_the_cell's_83_O": {"mean_change_from_the_perfect_film_of_the_12_within_4_Å_eV": 0.25, "greatest_eV": {"here": 0.95, "at_the_same_sites_in_the_perfect_film": 0.82}, "number_over_+0.8_eV": {"here": 2, "at_the_same_sites_in_the_perfect_film": 1}}, "rough_addition_to_the_shifts_beside_the_defect_if_it_were_alone,_with_no_background_or_free_carriers,_as_a_point_charge_in_the_film's_calculated_static_permittivity_eV": 0.25, "mean_seconds_for_one_hole_on_16_vCPUs,_with_the_last_two_starting_from_r²SCAN's_orbitals": {"the start in PBEsol": 267, "r²SCAN": 388, "LAK": 404, "HSE06": 2536}, "run_times": ["r²SCAN ground state, with core levels and field gradients, in VASP, 2 runs (156 atoms): 503 to 606 s each on 16 vCPUs (AMD EPYC).", "single points with a core hole in r²SCAN, then LAK, then HSE06, in VASP, 2 runs (156 atoms): 3,121 to 4,075 s each on 16 vCPUs (AMD EPYC, Intel Xeon).", "LAK ground state, with core levels and field gradients, in VASP (156 atoms): 573 s on 16 vCPUs (AMD EPYC).", "HSE06 ground state, with core levels and field gradients, in VASP (156 atoms): 1,828 s on 16 vCPUs (Intel Xeon)."]}